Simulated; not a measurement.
{"formula": "Cu2PdSe4", "space_group": "Imma", "property": "optical response and colour of a metal", "method": {"name": "r²SCAN", "program": "dft", "known_error": "In our tests on 21 metals, its reflectance near 633 nm missed the measured one by 4 percentage points in the median, but by 19 to 28 in copper, TiN and AuAl₂, and in an earlier test by 38 in VN."}, "notes": ["The spectrum is that of independent particles, without local fields or spin–orbit coupling. The free electrons' damping isn't calculated, but taken as 0.1 eV. The transitions between bands are smeared by 0.1 eV, and their lifetimes, which would smooth peaks and dips, are left out.", "A reflectance is a flat surface's at normal incidence, and the colour is that of its mirror reflection in daylight. They and ε are means over polarisations. The film is free-standing and has that mean ε, and the sunlight is AM1.5G. The sphere is far smaller than the wavelength, and a value for a range is a mean over photon energy.", "r²SCAN puts the filled d bands of Cu too high, so any transitions from them begin too low, in a true metal by some tenths of an eV.", "The lowest plasmon is taken as the first energy at which ε₁ rises through zero with an ε₂ under 2, or under 5 if that zero is sharp. The strongest peak of energy loss can lie far higher. Over 8 eV ε₁ often grazes zero, so the plasmon can be many eV wide, and another zero could have counted. Its energy hasn't been tested against measurement."], "values": {"unscreened_plasma_energy_of_free_electrons_eV": 3.03, "least_unscreened_plasma_energy_over_polarisations_eV": 2.62, "polarisation_of_plasmon_and_onset": "along b", "lowest_plasmon_eV": 18.76, "interband_onset_eV": null, "reflectance_percent": {"450 nm": 52, "550 nm": 58, "633 nm": 57, "650 nm": 57}, "permittivity_at_633_nm": {"ε1": -4.6, "ε2": 16}, "interband_ε2": {"0.5 eV": 57, "0.75 eV": 40, "1 eV": 26, "1.25 eV": 26, "1.5 eV": 23, "2 eV": 16, "3 eV": 6.3, "5 eV": 3.1}, "plasmonic_quality_−ε1/ε2_at_633_nm": 0.28, "colour_CIELAB": {"L*": 80, "a*": -4, "b*": 4, "C*": 6}, "sunlight_absorbed_by_an_opaque_piece_percent": 42, "daylight_through_a_10_nm_film_percent": 30, "width_of_hyperbolic_range_eV": 0.0, "absorption_of_a_small_sphere_in_water_um2_per_um3": {"400 to 700 nm": 27, "700 to 1350 nm": 6.1}, "mean_interband_ε2_from_800_to_2500_nm": 33}, "structure": {"cell": {"a": 7.108, "b": 7.322, "c": 10.652}, "sites": [["Cu", "4c", 0.25, 0.25, 0.25], ["Cu", "4e", 0, 0.25, 0.6408], ["Pd", "4a", 0, 0, 0], ["Se", "8h", 0, 0.0189, 0.2362], ["Se", "8i", 0.2429, 0.25, 0.006]], "relaxed_in": "r²SCAN", "starting_structure": "a calculated one from the Alexandria database"}, "ground_state": {"method": "r²SCAN", "program": "dft", "energy_above_hull_meV_per_atom": 49, "magnetic_order": "none"}, "notes_on_the_results": {"notes": ["The free electrons' plasma energy is 3.03 eV (2.6 along a, 3.4 along b and 3.1 along c). The plasmon is given for light polarised along b, where the crystal conducts best. That polarisation's ε₁ first rises through zero at 0.98 eV, but with an ε₂ of 29 that is too damped to count as a plasmon. The lowest zero that is sharp, or has little loss, is the plasmon at 18.76 eV.", "Up to 8 eV, the mean ε₂ of the transitions between bands has a local peak of 5.7 at 6.4 eV. For light polarised along b, the ε₂ of the transitions between bands is already over 1 at 0.3 eV, the lowest energy that is looked at, so no onset is given. A clear window, in which it stays under 1 just above the plasmon, is looked for only where the plasmon lies under 5 eV.", "At 633 nm, depending on the polarisation, it reflects 57% along a, 55% along b and 58% along c, a contrast of 2 points by the unrounded values.", "Between 0.5 and 5 eV, a small sphere of it in water absorbs with its most prominent peak at 3.43 eV, where its cross-section for each volume is 74 μm² per μm³ and ε is −2.2 + 3.6i for the polarisation that absorbs most. The sphere's plasmon needs ε₁ near −3.5 and a small ε₂.", "From 3.72 eV to 4.12 eV, ε₁ is negative for one polarisation and positive for another, and that is the widest of several such stretches. But to count as hyperbolic it has to be larger in size than ε₂ in both, and no such range is 0.05 eV wide. Within that stretch it comes nearest at 3.78 eV, where ε is 0.36 + 3.0i along a, −0.53 + 4.5i along b and 0.28 + 3.5i along c."]}, "run_times": {"this_property": ["r²SCAN single point with independent-particle optics (14 atoms, 192 k-points, 96-point k-mesh for the optics, 212 bands, k·p interpolation between the k-points): 6.5 min on 4 vCPUs (Intel Xeon)."]}}